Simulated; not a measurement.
{"formula": "Tl2V5O13", "space_group": "I4mm", "property": "magnetic ground state among collinear orders", "method": {"name": "r²SCAN+U (U = 1 eV on V)", "program": "dft", "known_error": "On oxides and halides with a U in our tests, it told rightly whether a magnet has a net moment or is an antiferromagnet in 158 of 184, missed measured ordered moments by 0.3 μB on average, and gave an order to 10 of 11 that really have none. Its competing phases and elements may have used any of our builds. Put on one zero, their energies agreed within 0.13 meV per atom in nine of ten, but about one magnetic run in fifty ended in another state."}, "notes": ["The moments are spins alone, and a site's is that within a sphere whose radius is about 0.4 of its atom's shortest bond.", "A label such as V1 counts that element's sites, in the structure's order.", "The values with spin–orbit coupling rest on a further run, with no atom moved and the spins started along c. All the others leave it out.", "A U can give moments to a compound with one d electron that really has none, as it does the metal SrVO₃, and VO₂, whose ions really pair."], "caution": "Some of these results are doubtful; see the notes after them.", "values": {"magnetic_order": "antiferromagnetic", "kind_of_order_is_decided_in_this_method": true, "net_moment_μB_per_formula_unit": 0.0, "site_moments_μB": {"V1": [0.6, -0.6], "V2": [0.04, -0.04], "O1": [0.09, -0.09]}, "with_spin_orbit": {"sizes_of_spin_moments_μB": {"V": {"from": 0.04, "to": 0.6}}}, "without_it_on_the_same_k_points": {"sizes_of_spin_moments_μB": {"V": {"from": 0.04, "to": 0.6}}}, "list_of_orders": [{"order": "the ground state's order (spins opposed in half of the V1–V1 pairs at 7.69 Å)", "energy_meV_per_magnetic_atom": -7.2}, {"order": "parallel spins", "energy_meV_per_magnetic_atom": 0}, {"order": "spins opposed in all of the V1–V1 pairs at 7.69 Å", "energy_meV_per_magnetic_atom": 0.2}, {"order": "no moments", "energy_meV_per_magnetic_atom": 442}]}, "structure": {"cell": {"a": 7.782, "c": 10.732}, "sites": [["Tl", "4b", 0, 0.5, 0], ["V", "2a", 0, 0, 0.0905], ["V", "8c", 0.2222, 0.2222, 0.7508], ["O", "2a", 0, 0, 0.9411], ["O", "8c", 0.1685, 0.1685, 0.1397], ["O", "8c", 0.2158, 0.2158, 0.3863], ["O", "8d", 0.2719, 0, 0.7271]], "relaxed_in": "r²SCAN+U (U = 1 eV on V)", "starting_structure": "a calculated one from the Open Quantum Materials Database"}, "ground_state": {"method": "r²SCAN+U", "program": "dft", "energy_above_hull_meV_per_atom": 9}, "notes_on_the_results": {"notes": ["By their coarse meshes of k-points, the list's energies can be several meV off.", "Spins are opposed in half of the V1–V1 pairs at 7.69 Å and in all at 7.78 Å. The spins form alternating (110) layers, 5.5 Å apart. With its spins parallel, the net moment is 1.00 μB per formula unit, which counts the spin outside the spheres too.", "This is the lowest state found from four collinear starts. The list's distances and energies, per magnetic atom, are from rougher runs with fewer k-points, on the structure relaxed from parallel spins. With the two compared states relaxed and with the full k-points, this state lies 7.3 meV per magnetic atom below parallel spins. In the list, the state at +442 is a metal. The atoms that count as magnetic here are 1/5 of the V.", "The electrons with a U may settle in several states, and this is the lowest that a search found in this cell."]}}